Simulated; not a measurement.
{"formula": "Bi3CuO6", "space_group": "P2/m", "property": "refractive index and optical absorption", "method": {"name": "r²SCAN by independent particles, moved to HSE06's gap, without excitons, local fields, phonons or spin–orbit coupling", "program": "dft", "known_error": "In our tests on 54 crystals with direct gaps over 1.2 eV, it missed the refractive index measured below the gap by 3% on average, while Abbe numbers were about a quarter too high, and absorption near the edge was often only half the measured."}, "notes": ["If p, d or f levels of Bi form a band edge, spin–orbit coupling mixes them, which can brighten a weak or forbidden transition, though not one that parity forbids.", "The onsets share the error of HSE06's gap. In our tests on 80 compounds of Cu or Ag, HSE06 missed the measured gap by 0.35 eV on average, and was usually too narrow.", "Coordinates of k are in the reciprocal axes of the conventional cell.", "The remaining notes are on the crystal's structure and ground state.", "r²SCAN binds monovalent Cu in oxides too weakly against divalent Cu and the metal, by about 0.1 eV for each Cu atom in our test against measurement. So it makes Cu₂O unstable against CuO and Cu, though the real one is stable.", "The ground state's two gaps alone don't show whether spin–orbit coupling has inverted the bands.", "r²SCAN puts Cu's and Ag's filled d levels too high, so such a compound's gap is typically 0.8 to 1.5 eV too narrow, and can close."], "values": {"refractive_index_at_long_wavelengths": 2.67, "electronic_permittivity": 7.11, "refractive_index_at_589_nm": 2.46, "refractive_index_at_589_nm_by_polarisation": {"at 4° from a": 1.97, "nearly perpendicular to the ab plane": 2.6, "along b": 2.85}, "birefringence_at_long_wavelengths": 0.309, "birefringence_at_589_nm": 0.877, "abbe_number": null, "onset_of_direct_absorption_at_1_per_μm_eV": 1.59, "onset_above_band_gap_eV": 0.11, "onset_of_direct_absorption_at_10_per_μm_eV": 1.69, "direct_absorption_at_589_nm_per_μm": 13, "efficiency_of_an_ideal_solar_cell_0.5_μm_thick_by_direct_absorption_percent": 27.9}, "structure": {"cell": {"a": 3.979, "b": 5.561, "c": 6.758, "beta": 102.42}, "sites": [["Bi", "1a", 0, 0, 0], ["Bi", "2n", 0.3716, 0.5, 0.7267], ["Cu", "1c", 0, 0, 0.5], ["O", "2j", 0.5, 0.2643, 0], ["O", "4o", 0.0799, 0.233, 0.3221]], "relaxed_in": "r²SCAN", "starting_structure": "a calculated one, made by putting other elements into a structure from the Materials Project or the Crystallography Open Database and relaxing it with the learned potential PET-OMat"}, "ground_state": {"method": "r²SCAN", "program": "dft", "energy_above_hull_meV_per_atom": 56, "magnetic_order": "none"}, "notes_on_the_results": {"notes": ["Every transition is moved up by 0.79 eV, which makes the least direct gap 1.59 eV, as in HSE06. The band gap in HSE06 is 1.48 eV, and without phonons nothing is absorbed between the two.", "The transition across r²SCAN's least direct gap, at a point near k = (0.49, 0.37, 0), is weak: its Kane energy 2|p|²/m is 0.17 eV, as a mean over polarisations. The first transition at that point whose mean Kane energy is 1 eV or more lies 2.61 eV higher.", "The polarisations' onsets lie close together: their spread, from where one reaches 1 per μm to where all do, is 0.05 eV.", "Up to 9 eV, the mean ε₂, smoothed, has peaks of 4.6 at 1.8 eV, 3.3 at 3.3 eV, 6.6 at 6.0 eV and 8.4 at 8.1 eV.", "Light of 589 nm lies above the direct gap, so the index there is the real part of a complex one, which we haven't tested and which can change fast with the wavelength. The mean index doesn't rise from 656 nm to 486, where it is 2.73 and 2.47, so it has no Abbe number.", "Sunlight (AM1.5G) offers 29.6 mA/cm² above the band gap of 1.48 eV, of which a film 500 nm thick on a mirror, with no reflection at its front, absorbs 25.6. With only the radiative loss of a perfect absorber with that gap, a film's efficiency would be 27.9%.", "The remaining notes are on the crystal's structure and ground state.", "The crystal's relaxation began in space group P-1 with 10 atoms in the primitive cell, and ended within 0.03 Å of the higher symmetry of space group P2/m."]}, "run_times": {"this_property": ["HSE06 single point with band energies (10 atoms, 112 k-points, bands at 6 k-points): 62 s on 16 vCPUs (AMD EPYC).", "r²SCAN single point with independent-particle optics, 2 runs (10 atoms, 224 k-points): 29 s (1 k-point for the optics, 14 empty bands) and 2.5 min (32 empty bands) on 4 vCPUs (AMD EPYC).", "Together these used 29 vCPU-minutes."]}}